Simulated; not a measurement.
{"material": "amorphous C₉₅H₅ at 3.186 g/cm³", "family": "covalent amorphous films", "design": {"base": "C", "second": "H", "second_percent": 5, "third": null, "third_percent": 0, "fourth": null, "fourth_percent": 0, "packing": 94}, "nominal_atomic_percent": {"C": 95.0, "H": 5.0}, "method": "One cell of this glass, which learned potentials quenched from the melt and DFT then relaxed. One cell's values scatter about the glass's. Springs hindered gas molecules from forming while it was hot, and where there is Si they also hinder any O from bonding to C or H. The density is an input. So fast a quench leaves far more dangling bonds than a real film has, and the composition may really crystallise or unmix. VASP then calculated the cells in r²SCAN+rVV10 at one k-point, without spin. A cell counts as relaxed if no force is over 0.15 eV/Å. A learned potential proposes how the ions follow a strain or a field, and directions in which it slides are pinned. That can leave one cell's modulus a fifth too high. The moduli are Voigt's averages, an upper bound. Neighbours are counted within 0.4 Å of the sum of their covalent radii but not across four-membered rings, and their means are over the atoms other than hydrogen. The mean bond length averages each kind of bond's median, and leaves out bonds to hydrogen. The formation energy is from the elements' crystals and molecules, whose runs had their own cutoff and k-meshes, with no correction. The electrons' responses are plain r²SCAN's. The spectrum is of independent electrons on a finer mesh, with the empty bands raised by HSE06's shift. The index is at 633 nm, from ε∞ in a finite field, with that spectrum's dispersion. A defect's absorption can pull a cell's index below √ε∞.", "check_against_measurements": {"summary": "Against measurements on deposited films, at their measured densities, this method's mean error, and its root-mean-square error in a change, were: Young's modulus 15% high and 31% (9 cases, and 4 with no value); index 31% high and 76% (10 cases, and 7 with no value); dielectric constant κ 4% low and 23% (13 cases, and 1 with no value). Over amorphous materials of all sorts, they were 1% high and 2% for 50 bond lengths, and 1% high and 13% for 53 coordination numbers. The index did no better than predicting no change. No formation energy or thermal conductivity was compared.", "properties": {"Young's modulus": {"bar": "missed, with an error in a change of 31%, against a bar of 22% and 143% for predicting no change", "least_change_taken_as_resolved": "37%"}, "dielectric constant κ": {"bar": "missed, with an error in a change of 23%, against a bar of 15% and 40% for predicting no change", "least_change_taken_as_resolved": "27%"}, "mean bond length": {"bar": "missed, with an error in a change of 2.7% among films, against a bar of 2% and 22% for predicting no change", "least_change_taken_as_resolved": "4%"}, "mean coordination number": {"bar": "missed, with an error in a change of 13% (15% among films), against a bar of 10% and 69% for predicting no change", "least_change_taken_as_resolved": "17%"}}, "failed": {"refractive index": "an error in a change of 76%, against a bar of 3.5% and 18% for predicting no change"}}, "atoms_in_the_cell": {"C": 97, "H": 4}, "density_g_per_cm3": 3.186, "youngs_modulus_gpa": 762.371, "mean_coordination": 3.794, "mean_bond_length_angstrom": 1.524, "formation_energy_ev_per_atom": 0.571, "pressure_gpa": 10.114, "bulk_modulus_gpa": 368.496, "shear_modulus_gpa": 329.977, "hse06_gap_between_levels_at_gamma_ev": 0.371, "failures": ["It gave no response to a field. Its gap in r²SCAN is under 0.25 eV, which is too narrow for a finite field."], "structure_from_the_learned_potential": {"cubic_cell_side_angstrom": 8.478, "positions_angstrom": {"C": [[1.423, 2.895, 2.043], [1.71, 3.923, 3.027], [0.557, 0.919, 0.193], [6.233, 6.505, 2.497], [4.283, 8.066, 5.09], [3.219, 4.747, 1.381], [4.303, 5.746, 1.073], [7.979, 5.054, 4.8], [1.685, 3.655, 4.494], [7.653, 2.44, 6.538], [3.002, 1.99, 3.697], [6.363, 2.792, 3.11], [0.362, 3.399, 6.517], [4.946, 0.646, 1.821], [2.807, 2.963, 2.656], [5.534, 3.606, 5.242], [4.896, 6.881, 5.891], [2.455, 4.26, 0.171], [6.435, 2.748, 4.496], [5.986, 0.887, 6.074], [1.31, 5.772, 5.87], [5.309, 5.13, 0.183], [3.002, 7.586, 1.544], [5.56, 7.293, 7.261], [5.758, 1.93, 1.998], [6.646, 2.895, 7.39], [1.417, 0.538, 3.0], [8.167, 5.403, 1.165], [1.274, 3.312, 0.623], [4.756, 6.03, 2.505], [7.012, 5.548, 5.633], [1.056, 8.015, 8.458], [2.035, 1.341, 5.845], [8.454, 7.075, 7.823], [7.292, 5.336, 2.456], [3.054, 1.425, 0.352], [2.914, 0.676, 3.121], [6.783, 7.475, 1.388], [3.537, 3.632, 7.778], [1.772, 2.119, 4.569], [0.755, 7.814, 2.555], [6.511, 8.29, 6.799], [7.034, 3.201, 0.339], [0.647, 1.405, 3.903], [0.641, 4.326, 5.296], [4.138, 2.477, 0.105], [5.922, 3.964, 0.994], [3.454, 1.496, 6.352], [0.974, 6.78, 3.685], [0.736, 5.737, 7.288], [4.789, 4.542, 3.11], [6.262, 4.159, 2.523], [3.923, 3.704, 2.127], [6.895, 5.02, 6.948], [0.135, 8.236, 5.698], [1.614, 8.366, 6.004], [4.865, 2.962, 1.279], [3.697, 8.066, 3.85], [7.815, 7.921, 6.808], [1.026, 7.162, 5.151], [3.532, 6.934, 2.951], [7.063, 1.704, 5.385], [4.601, 0.863, 5.713], [5.541, 8.26, 0.971], [2.886, 6.57, 7.719], [0.656, 1.724, 2.439], [3.019, 3.028, 6.546], [3.429, 0.581, 1.686], [5.749, 3.89, 6.7], [4.474, 4.148, 4.548], [6.948, 1.844, 1.012], [1.615, 2.469, 6.873], [2.751, 5.466, 5.523], [1.203, 5.882, 1.224], [3.784, 5.918, 6.542], [8.329, 4.537, 7.422], [7.433, 6.537, 0.339], [3.725, 6.933, 0.414], [7.142, 8.436, 3.621], [6.795, 6.953, 3.856], [2.367, 6.112, 3.463], [1.484, 7.355, 1.336], [2.091, 5.178, 2.331], [4.583, 4.613, 7.402], [1.538, 2.006, 8.362], [8.325, 4.051, 0.356], [4.66, 7.906, 8.288], [7.791, 8.317, 2.21], [8.039, 5.936, 3.673], [8.002, 0.725, 4.654], [6.107, 6.425, 5.085], [3.043, 4.054, 5.221], [3.37, 0.485, 7.703], [8.174, 1.132, 1.46], [2.218, 7.955, 7.401], [6.303, 6.027, 7.95], [1.843, 5.571, 8.26]], "H": [[4.879, 2.014, 7.935], [3.943, 2.143, 4.217], [6.613, 1.201, 0.197], [6.176, 0.44, 3.572]]}}, "structure_relaxed_by_dft": {"cubic_cell_side_angstrom": 8.478, "positions_angstrom": {"C": [[1.423, 2.899, 2.049], [1.715, 3.935, 3.034], [0.532, 0.929, 0.16], [6.233, 6.505, 2.484], [4.299, 8.081, 5.098], [3.215, 4.749, 1.378], [4.3, 5.745, 1.068], [7.967, 5.036, 4.796], [1.691, 3.655, 4.505], [7.683, 2.468, 6.513], [3.003, 1.997, 3.699], [6.368, 2.794, 3.099], [0.367, 3.405, 6.525], [4.939, 0.657, 1.794], [2.797, 2.976, 2.66], [5.528, 3.599, 5.236], [4.904, 6.877, 5.893], [2.451, 4.264, 0.173], [6.403, 2.754, 4.485], [6.013, 0.922, 6.142], [1.303, 5.765, 5.866], [5.305, 5.124, 0.177], [2.999, 7.588, 1.544], [5.575, 7.277, 7.271], [5.759, 1.916, 1.992], [6.628, 2.856, 7.376], [1.423, 0.536, 3.003], [8.169, 5.405, 1.162], [1.265, 3.32, 0.63], [4.755, 6.03, 2.496], [7.013, 5.529, 5.639], [1.057, 8.008, 8.449], [2.046, 1.349, 5.846], [8.466, 7.064, 7.827], [7.288, 5.338, 2.438], [3.032, 1.429, 0.349], [2.923, 0.683, 3.115], [6.792, 7.479, 1.393], [3.531, 3.629, 7.788], [1.775, 2.121, 4.569], [0.755, 7.81, 2.552], [6.528, 8.278, 6.818], [7.035, 3.196, 0.342], [0.653, 1.394, 3.906], [0.652, 4.332, 5.311], [4.124, 2.478, 0.104], [5.915, 3.963, 0.989], [3.461, 1.508, 6.353], [0.954, 6.769, 3.679], [0.735, 5.743, 7.292], [4.795, 4.553, 3.102], [6.26, 4.172, 2.517], [3.921, 3.71, 2.134], [6.899, 5.012, 6.954], [0.154, 8.245, 5.708], [1.614, 8.362, 5.997], [4.855, 2.96, 1.28], [3.696, 8.069, 3.863], [7.824, 7.919, 6.815], [1.027, 7.16, 5.146], [3.517, 6.938, 2.957], [7.075, 1.712, 5.397], [4.624, 0.874, 5.716], [5.543, 8.271, 0.956], [2.885, 6.567, 7.72], [0.663, 1.722, 2.44], [3.023, 3.029, 6.549], [3.419, 0.592, 1.674], [5.742, 3.874, 6.69], [4.481, 4.195, 4.55], [6.94, 1.838, 1.008], [1.615, 2.472, 6.877], [2.75, 5.46, 5.548], [1.206, 5.888, 1.224], [3.788, 5.917, 6.554], [8.328, 4.534, 7.43], [7.438, 6.538, 0.34], [3.721, 6.931, 0.411], [7.144, 8.431, 3.634], [6.796, 6.938, 3.851], [2.357, 6.117, 3.452], [1.489, 7.363, 1.332], [2.09, 5.185, 2.323], [4.578, 4.606, 7.4], [1.54, 2.009, 8.364], [8.324, 4.048, 0.362], [4.658, 7.896, 8.289], [7.798, 8.316, 2.214], [8.032, 5.937, 3.673], [8.01, 0.723, 4.66], [6.081, 6.377, 5.074], [3.043, 4.057, 5.234], [3.373, 0.489, 7.697], [8.172, 1.136, 1.461], [2.219, 7.953, 7.397], [6.305, 6.023, 7.952], [1.843, 5.573, 8.262]], "H": [[4.867, 2.006, 7.944], [3.94, 2.147, 4.228], [6.605, 1.189, 0.186], [6.181, 0.442, 3.585]]}}, "run_times": ["melt and quenches on learned NEPs in LAMMPS, and an anneal on PET-MAD-S 1.6, 6 runs (101 to 106 atoms): 3,753 to 7,842 s each on 4 vCPUs (AMD EPYC, Intel Xeon).", "r²SCAN+rVV10 relaxation in VASP, 6 runs (101 to 106 atoms): 206 to 753 s each on 16 vCPUs (AMD EPYC, Intel Xeon).", "a step, with no result, 4 runs: 42 to 2,665 s each on 16 vCPUs (AMD EPYC, Intel Xeon).", "r²SCAN+rVV10 elastic constants in VASP, 6 runs (101 to 106 atoms): 373 to 940 s each on 16 vCPUs (AMD EPYC, Intel Xeon).", "HSE06 levels in VASP, 4 runs (101 to 106 atoms): 57 to 653 s each on 16 vCPUs (AMD EPYC).", "r²SCAN optical spectrum in VASP, 4 runs (101 to 106 atoms): 250 to 441 s each on 16 vCPUs (AMD EPYC)."]}